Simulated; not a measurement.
{"formula": "Li4Mn3Fe(BO3)4", "space_group": "P1", "property": "refractive index and optical absorption", "method": {"name": "r²SCAN+U by independent particles, moved to HSE06's gap, without excitons, local fields, phonons or spin–orbit coupling", "program": "dft", "known_error": "We have no test on magnets, and in our tests on 54 other crystals with direct gaps over 1.2 eV, it missed the refractive index measured below the gap by 3% on average."}, "notes": ["In a magnet one shift for all transitions is crude, and those within an ion's own shell, which colour many such crystals, are missing.", "The onsets share the error of HSE06's gap. In our tests on 44 magnetic insulators of 3d metals, HSE06 missed the measured gap, mostly an edge of absorption, by 0.7 eV on average, and was usually too wide.", "The remaining notes are on the crystal's structure and ground state.", "In our tests on oxides, the gap in r²SCAN with a U missed measured ones by 0.5 eV on average, and was about as often too wide as too narrow.", "r²SCAN+U can choose the wrong magnetic order, or give one to a crystal that really has none."], "caution": "The crystal's structure or ground state is in some doubt; see the notes after the results.", "structure": {"cell": {"a": 5.164, "b": 5.181, "c": 10.282, "alpha": 90.78, "beta": 90.65, "gamma": 119.78}, "sites": [["Li", "1a", 0, 0, 0], ["Li", "1a", 0.0144, 0.9914, 0.4994], ["Li", "1a", 0.6736, 0.6862, 0.7478], ["Li", "1a", 0.6961, 0.66, 0.2489], ["Mn", "1a", 0.3443, 0.6652, 0.0327], ["Mn", "1a", 0.3473, 0.0139, 0.7825], ["Mn", "1a", 0.6824, 0.3347, 0.5308], ["Fe", "1a", 0.0333, 0.3321, 0.2829], ["B", "1a", 0.0089, 0.339, 0.7899], ["B", "1a", 0.3494, 0.6724, 0.5387], ["B", "1a", 0.3502, 0.9983, 0.2895], ["B", "1a", 0.6831, 0.333, 0.0422], ["O", "1a", 0.0732, 0.9739, 0.3042], ["O", "1a", 0.1072, 0.4059, 0.4971], ["O", "1a", 0.2831, 0.5892, 0.8193], ["O", "1a", 0.3126, 0.9148, 0.5688], ["O", "1a", 0.3711, 0.7526, 0.2514], ["O", "1a", 0.4167, 0.0912, -0.0006], ["O", "1a", 0.6052, 0.2683, 0.3166], ["O", "1a", 0.6261, 0.6998, 0.554], ["O", "1a", 0.71, 0.6092, 0.0568], ["O", "1a", 0.7719, 0.3727, 0.7483], ["O", "1a", 0.9269, 0.2979, 0.0721], ["O", "1a", 0.9757, 0.0615, 0.8055]], "relaxed_in": "r²SCAN+U (U = 1.7 eV on Mn and 2.5 eV on Fe)", "starting_structure": "a calculated one from the Materials Project"}, "values": {"refractive_index_at_long_wavelengths": 1.73, "electronic_permittivity": 3.01, "refractive_index_at_589_nm": 1.76, "refractive_index_at_589_nm_by_polarisation": {"at 18° from c": 1.73, "at 53° from a": 1.77, "at 22° from b": 1.77}, "birefringence_at_long_wavelengths": 0.043, "birefringence_at_589_nm": 0.044, "abbe_number": 45, "onset_of_direct_absorption_at_1_per_μm_eV": 5.0, "onset_above_band_gap_eV": 1.11, "onset_of_direct_absorption_at_10_per_μm_eV": 6.15, "direct_absorption_at_589_nm_per_μm": 0, "efficiency_of_an_ideal_solar_cell_0.5_μm_thick_by_direct_absorption_percent": 0.0}, "ground_state": {"method": "r²SCAN+U", "program": "dft", "energy_above_hull_meV_per_atom": 3, "magnetic_order": "antiferromagnetic"}, "notes_on_the_results": {"notes": ["Every transition is moved up by 0.60 eV, which makes the least direct gap 3.88 eV, as in HSE06. That is also its band gap.", "The transition across r²SCAN+U's least direct gap is forbidden or nearly so: its Kane energy 2|p|²/m is under 0.01 eV. No transition at that point up to 3.0 eV higher has a mean Kane energy of 1 eV.", "Direct absorption that is under 1 per μm, but can still matter in a thick piece, begins at the least direct gap of 3.88 eV.", "Some polarisation reaches 1 per μm at 4.11 eV, and each has done so by 4.83 eV. But they don't all reach it at once until 5.23 eV.", "Up to 11 eV, the mean ε₂, smoothed by 0.1 eV, has a peak of 1.1 at 6.5 eV.", "The remaining notes are on the crystal's structure and ground state.", "The lowest calculated mixture of competing phases rests on the fitted energy of Fe, with which that metal's compounds are usually off by 0.1 eV for each of its atoms, and seldom by over 0.3. Alloys and other metal-rich compounds of Fe are left out in r²SCAN+U, and one of them might lower the mixture."]}, "run_times": {"this_property": ["HSE06 single point with band energies (48 atoms, 12 k-points, bands at 5 k-points, spin-polarised): 92 s on 16 vCPUs (AMD EPYC).", "r²SCAN+U single point with independent-particle optics (48 atoms, 84 k-points, 313 bands, k·p interpolation between the k-points, spin-polarised): 6.5 min on 16 vCPUs (Intel Xeon).", "r²SCAN+U single point with independent-particle optics (48 atoms, 84 k-points, 1 k-point for the optics, 108 empty bands, spin-polarised): 4.0 min on 16 vCPUs (Intel Xeon).", "Together these used 3.2 vCPU-hours."]}}